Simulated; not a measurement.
{"formula": "Cs2TlBiF6", "space_group": "Fm-3m", "property": "electronic permittivity and Born charges", "method": {"name": "HSE06 perturbation theory, with the ions held, on the structure from r²SCAN", "program": "dft", "known_error": "In our tests of HSE06 on 19 crystals without moments, the electronic permittivity was typically 2% from the measured one, and at worst 35% too low."}, "notes": ["The indices and the reflectance, at normal incidence, hold well below the gap and above the vibrations, and the polarisability is by Clausius and Mossotti's relation.", "Tensors have x along a and y in the plane of a and b, and a Born tensor is that of the atom at its site's listed position, with a row for each direction of the field.", "The values leave out spin–orbit coupling.", "The remaining notes are on the crystal's structure and ground state.", "A real form can lie above another if it is made at high pressure or temperature. DFT can also misrank two forms, as r²SCAN puts rutile above anatase, and hcp Co above bcc.", "Without spin–orbit coupling, the gap in r²SCAN of a compound of Pb, Bi or Po can be far wider than the real one, as it is in PbTe and Bi₂Te₃.", "With spin–orbit coupling a gap in r²SCAN is usually too narrow, so it needn't be nearer the real one than the gap without."], "caution": "Some of these results are doubtful; see the notes after them.", "structure": {"cell": {"a": 9.79}, "sites": [["Cs", "8c", 0.25, 0.25, 0.25], ["Tl", "4a", 0, 0, 0], ["Bi", "4b", 0.5, 0.5, 0.5], ["F", "24e", 0.2698, 0, 0]], "relaxed_in": "r²SCAN", "starting_structure": "a measured one from the Crystallography Open Database"}, "values": {"electronic_permittivity": 2.65, "refractive_index": 1.63, "principal_refractive_indices": [1.626, 1.626, 1.626], "birefringence": 0.0, "reflectance_below_the_gap": 0.057, "electronic_polarisability_Å3_per_formula_unit": 19.8, "electronic_permittivity_tensor": [[2.65, 0, 0], [0, 2.65, 0], [0, 0, 2.65]], "born_charges_e": [{"site": "Cs", "mean": 1.32}, {"site": "Tl", "mean": 1.81}, {"site": "Bi", "mean": 4.2}, {"site": "F", "mean": -1.44, "tensor": [[-2.97, 0, 0], [0, -0.68, 0], [0, 0, -0.68]]}]}, "ground_state": {"method": "r²SCAN", "program": "dft", "energy_above_hull_meV_per_atom": 26, "magnetic_order": "none"}, "notes_on_the_results": {"notes": ["The structure's stability wasn't tested in HSE06. In r²SCAN a vibration at Γ is imaginary, at 71i cm⁻¹.", "The remaining notes are on the crystal's structure and ground state.", "Another structure of this formula, one from Alexandria in space group P2_1/c, lies 14 meV per atom below the crystal."]}, "run_times": {"this_property": ["HSE06 single point (10 atoms, 16 k-points): 7 s on 16 vCPUs (AMD EPYC).", "HSE06 DFPT permittivity and Born charges with their ground state (10 atoms, 16 k-points, 144-point k-mesh for the field's response in a reduced basis, 384-point k-mesh for the sum of the electric susceptibility, 2×2×2 k-mesh for the exact exchange in that response): 7.3 min on 16 vCPUs (AMD EPYC).", "Together these used 2.0 vCPU-hours."]}}